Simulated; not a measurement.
{"formula": "K4B10O15(OH)4", "space_group": "C2/c", "property": "band gap under pressure", "method": {"name": "r²SCAN, from cells of slightly less and more volume with the shape and atoms relaxed, at 0 K", "program": "dft", "known_error": "In our tests of r²SCAN on nine mostly stiff crystals without moments, the gap's dE/d ln V was on average 1.0 eV from the measured one and its dE/dP 7 meV per GPa, though a soft crystal's error per GPa can be many times that."}, "notes": ["The remaining notes are on the crystal's structure and ground state.", "The gap in r²SCAN is typically 20 to 30% too narrow, by our tests."], "values": {"gap_slope_with_pressure_meV_per_GPa": 154, "gap_slope_with_log_volume_eV": -5.33, "least_direct_gap_slope_with_log_volume_eV": -5.52, "hydrostatic_bulk_modulus_GPa": 34.6}, "structure": {"cell": {"a": 18.021, "b": 6.852, "c": 13.239, "beta": 95.19}, "sites": [["K", "8f", 0.0611, 0.1333, 0.4326], ["K", "8f", 0.2162, 0.3907, 0.347], ["H", "8f", 0.0625, 0.3428, 0.2239], ["H", "8f", 0.1684, 0.0912, 0.8451], ["B", "8f", 0.036, 0.34, 0.83], ["B", "8f", 0.0828, 0.1569, 0.6879], ["B", "8f", 0.109, 0.3909, 0.9977], ["B", "8f", 0.1303, 0.1645, 0.1453], ["B", "8f", 0.2259, 0.4038, 0.0993], ["O", "4e", 0, 0.5392, 0.25], ["O", "8f", 0.019, 0.2063, 0.6299], ["O", "8f", 0.0731, 0.4598, 0.9104], ["O", "8f", 0.0887, 0.2327, 0.0495], ["O", "8f", 0.0939, 0.2267, 0.233], ["O", "8f", 0.0957, 0.2191, 0.7866], ["O", "8f", 0.136, 0.0474, 0.6455], ["O", "8f", 0.1739, 0.4949, 0.0317], ["O", "8f", 0.2049, 0.0123, 0.8883], ["O", "8f", 0.2089, 0.2414, 0.1503]], "relaxed_in": "r²SCAN", "starting_structure": "a measured one from the Crystallography Open Database"}, "ground_state": {"method": "r²SCAN", "program": "dft", "energy_above_hull_meV_per_atom": 0, "band_gap_eV": 5.84, "magnetic_order": "none"}, "notes_on_the_results": {"notes": ["With 2% less and more volume (steps of 0.02 in ln V), and the shape and atoms relaxed, the pressure changes by +0.73 and −0.65 GPa, which is a bulk modulus of 34.6 GPa. Each 1% of volume changes a by 0.27%, b by 0.30% and c by 0.46%, and the angles too.", "The r²SCAN gap changes by +106 meV when squeezed and by −107 meV when stretched, so dE/d ln V is −5.33 eV and dE/dP is 154.0 meV per GPa.", "The least direct gap changes by +110 meV when squeezed and by −110 meV when stretched, so its dE/d ln V is −5.52 eV and its dE/dP is 159.3 meV per GPa."]}, "run_times": {"this_property": ["r²SCAN relaxation in a fixed cell, 9 runs (74 atoms, 48 k-points): from 31 s (4 steps) to 1.8 min (7 steps) on 16 vCPUs, summing to 8.3 min.", "r²SCAN single point with band energies, 3 runs (74 atoms, 15 k-points, bands at 26 k-points): 16 to 37 s each on 16 vCPUs, summing to 88 s.", "Together these used 2.6 vCPU-hours."]}}